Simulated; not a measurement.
{"formula": "C8H14N6S2Zn", "space_group": "P-1", "property": "orbital make-up of the electronic states", "method": {"name": "r²SCAN+rVV10, with Löwdin's projections of the states", "program": "our DFT code", "known_error": "In our tests on 61 crystals, our DFT code and VASP agreed within 0.05 eV on a centre and 1 point on a share nine times in ten, but another choice of orbitals often changes a share by 10 to 60% of itself, and typically moves a centre by 0.1 eV, or by 0.3 for an early metal's d and 0.7 for a metal's p."}, "notes": ["Our DFT code projects the states on free atoms' orbitals, made orthogonal by Löwdin's method, and our own script averages over energy, so counts and shares are approximate.", "A shell's centre is the mean energy of the middle 80% of its filled states, over all its element's atoms, and its marks are the means around their 10% and 90% points. Its count includes its share of the bonds, so a formally empty shell has one too.", "What a shell has below the lowest energy that is counted, as in the 2s bands of N, O and F, is left out, so its count can be short.", "In our tests against measurement (in arXiv:1505.05245 and arXiv:2007.11150), r²SCAN put the d states of Zn and Cd 1.6 to 3.2 eV too high.", "Energies are from the valence-band top, and states are counted down to −12 eV, or −17 for Zn 3d. A shell may have gaps between its marks, so its centre is a mean and needn't be a level. Weight in a distant band can pull a mark far out, and the centre too.", "The shares of the highest filled and the lowest empty state are means over any states that are degenerate with them. Those within 0.3 eV can differ, since a flatter band nearby can outweigh that state.", "The rest of the states lies in shells that aren't named, such as most elements' outer s, or in no orbital, as between the atoms. Most metals' empty p shells aren't projected on, so their neighbours' counts and shares take in part of that weight."], "caution": "The crystal's structure or ground state is in some doubt; see the notes after the results.", "structure": {"cell": {"a": 7.24, "b": 9.646, "c": 9.896, "alpha": 98.47, "beta": 106.35, "gamma": 105.65}, "sites": [["Zn", "2i", 0.0555, 0.3654, 0.0632], ["C", "2i", 0.0639, 0.8847, 0.1793], ["C", "2i", 0.1267, 0.1099, 0.9207], ["C", "2i", 0.1688, 0.9838, 0.3278], ["C", "2i", 0.2238, -0.0025, 0.8873], ["C", "2i", 0.2681, 0.7247, 0.6312], ["C", "2i", 0.3105, 0.2472, 0.6481], ["C", "2i", 0.3805, 0.6829, 0.1403], ["C", "2i", 0.4024, 0.3124, 0.2712], ["N", "2i", 0.1384, 0.7881, 0.1283], ["N", "2i", 0.2005, 0.2094, 0.0432], ["N", "2i", 0.3202, 0.7819, 0.2071], ["N", "2i", 0.3713, 0.2188, 0.1477], ["N", "2i", 0.424, 0.6611, 0.6196], ["N", "2i", 0.4377, 0.3287, 0.7944], ["H", "2i", 0.1113, 0.8932, 0.8176], ["H", "2i", 0.0983, 0.067, 0.3492], ["H", "2i", 0.1364, 0.6731, 0.5324], ["H", "2i", 0.1836, 0.2893, 0.6155], ["H", "2i", 0.1684, 0.9172, 0.4084], ["H", "2i", 0.2236, 0.7041, 0.7248], ["H", "2i", 0.2515, 0.1284, 0.6408], ["H", "2i", 0.3083, 0.9772, 0.9882], ["H", "2i", 0.3343, 0.0374, 0.8339], ["H", "2i", 0.3286, 0.039, 0.343], ["H", "2i", 0.3213, 0.8448, 0.6431], ["H", "2i", 0.3963, 0.2622, 0.5736], ["H", "2i", 0.3966, 0.5877, 0.5256], ["H", "2i", 0.3971, 0.4072, 0.8475], ["S", "2i", 0.2398, 0.5567, 0.9684], ["S", "2i", 0.2315, 0.3992, 0.3083]], "relaxed_in": "r²SCAN+rVV10", "starting_structure": "a measured one from the Crystallography Open Database"}, "values": {"filled_shells": {"Zn 3d": {"electrons_per_atom": 10.0, "centre_eV": -5.97, "lower_mark_eV": -6.9, "upper_mark_eV": -4.9}, "C 2p": {"electrons_per_atom": 2.6, "centre_eV": -5.9, "lower_mark_eV": -8.5, "upper_mark_eV": -3.2}, "N 2p": {"electrons_per_atom": 3.3, "centre_eV": -5.06, "lower_mark_eV": -9.2, "upper_mark_eV": -0.7}, "H 1s": {"electrons_per_atom": 0.6, "centre_eV": -5.91, "lower_mark_eV": -8.7, "upper_mark_eV": -3.7}, "S 3p": {"electrons_per_atom": 4.6, "centre_eV": -2.7, "lower_mark_eV": -6.5, "upper_mark_eV": -0.9}}, "shares_within_0.3_eV_of_the_valence_band_top_percent": {"N 2p": 67, "C 2p": 19, "S 3p": 8, "H 1s": 4, "the rest": 2}, "shares_within_0.3_eV_of_the_conduction_band_bottom_percent": {"N 2p": 47, "C 2p": 40, "H 1s": 6, "S 3p": 3, "the rest": 5}, "shares_of_the_highest_filled_state_percent": {"N 2p": 71, "C 2p": 18, "S 3p": 5, "H 1s": 4, "the rest": 2}, "shares_of_the_lowest_empty_state_percent": {"N 2p": 45, "C 2p": 40, "H 1s": 6, "S 3p": 4, "the rest": 4}}, "ground_state": {"method": "r²SCAN+rVV10", "program": "our DFT code", "energy_above_hull_meV_per_atom": 213, "magnetic_order": "none"}, "notes_on_the_results": {"notes": ["The remaining notes are on the crystal's structure and ground state.", "Its volume ends 5% smaller than in the measured structure from which it began. The calculation leaves out thermal and zero-point expansion.", "In our tests on crystals of molecules, so narrow a gap in r²SCAN+rVV10 was typically 25 to 40% narrower than HSE06's, which may itself be too narrow."]}, "run_times": {"this_property": ["Our DFT code, r²SCAN+rVV10 single point with density of states (62 atoms, 36 k-points, 324-point k-mesh for the density of states): 92 s on 16 vCPUs (AMD EPYC)."]}}